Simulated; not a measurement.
{"formula": "Ca3TeS2", "space_group": "P-3m1", "property": "large polarons", "method": {"name": "r²SCAN+rVV10, by Fröhlich's model and Feynman's solution of it, from the band masses, the Born charges and the vibrations at Γ, with the response to a field in r²SCAN", "program": "dft", "known_error": "In our tests on six simple semiconductors and halides, the electrons' coupling lay within 20% of the value that follows from measurements in five (listed by Devreese, arXiv:cond-mat/0004497) and was half of it in CuCl (whose measured phonon we took from memory), and holes, edges of d or f bands and compounds of Pb, Bi or Po weren't tested."}, "notes": ["Spin–orbit coupling is left out. Where an edge is made of the levels of Te, other than s levels, it can change that carrier's mass severalfold, and the other values change with the mass.", "Masses are in electron masses, at the polar phonons' energy from each band edge, and α is the Fröhlich coupling. The model leaves out short-range forces, which can trap a carrier whatever its α.", "The remaining notes are on the crystal's structure and ground state.", "The gap in r²SCAN+rVV10 is typically 20 to 30% too narrow, by our tests.", "With spin–orbit coupling a gap in r²SCAN+rVV10 is usually too narrow, so it needn't be nearer the real one than the gap without."], "values": {"electron_frohlich_coupling": 1.31, "electron_polaron_binding_meV": 50, "electron_polaron_mass_m_e": 0.53, "hole_frohlich_coupling": 1.67, "hole_polaron_binding_meV": 64, "hole_polaron_mass_m_e": 1.0, "mean_longitudinal_polar_phonon_meV": 38}, "structure": {"cell": {"a": 4.16, "c": 10.266}, "sites": [["Ca", "1a", 0, 0, 0], ["Ca", "2d", "1/3", "2/3", 0.3102], ["Te", "1b", 0, 0, 0.5], ["S", "2d", "1/3", "2/3", 0.8445]], "relaxed_in": "r²SCAN+rVV10", "starting_structure": "a calculated one from the Open Quantum Materials Database"}, "ground_state": {"method": "r²SCAN+rVV10", "program": "dft", "energy_above_hull_meV_per_atom": 46, "magnetic_order": "none"}, "notes_on_the_results": {"notes": ["ε∞ is 5.21 and ε₀ is 11.2, and 1/ε∞ − 1/ε₀, as a mean over directions, is 0.103. The longitudinal polar modes that screen most lie at about 39 meV.", "Electrons, at M: the conductivity mass is 0.40, and α uses ⟨√m⟩² = 0.45. Summed over the polar modes, α is 1.31, and with a mean phonon of 38 meV the length √(ħ/2mω) is 15.0 Å. The polaron is bound by 50.2 meV, and its mass is 0.53. With the band's anisotropy, the coupling is taken to add to the polaron's mass as α = 1.49 would in a round band. By direction and band, the masses run from about 0.28 to 1.4 or more, so one mass stands for them only roughly.", "Holes, at Γ: the conductivity mass is 0.72, and α uses ⟨√m⟩² = 0.72, over 2 bands. Summed over the polar modes, α is 1.67, and with a mean phonon of 38 meV the length √(ħ/2mω) is 11.8 Å. The polaron is bound by 64.3 meV, and its mass is 1.0. With the band's anisotropy, the coupling is taken to add to the polaron's mass as α = 1.90 would in a round band. The bands' mixing, which is left out, would make the polaron heavier. By direction and band, the masses run from about 0.21 to 2.5 or more, so one mass stands for them only roughly."]}, "run_times": {"this_property": ["r²SCAN+rVV10 finite-difference Γ-point phonons with their ground state (6 atoms, 144 k-points): 23 s on 16 vCPUs (Intel Xeon).", "r²SCAN DFPT permittivity and Born charges with their ground state (6 atoms, 144 k-points, further k-points of its own for the field's response): 16 s on 16 vCPUs (AMD EPYC).", "r²SCAN+rVV10 single point with band energies, 2 runs (6 atoms, 72 k-points): 13 s (bands at 56 k-points) and 14 s (bands at 98 k-points) on 4 vCPUs (Intel Xeon).", "Together these used 12 vCPU-minutes."]}}